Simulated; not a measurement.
{"formula": "Ba8CoNb6O24", "space_group": "P-3m1", "property": "effective masses", "method": {"name": "r²SCAN+U without spin–orbit coupling or phonons, as the bare bands' conductivity masses, averaged over each edge's carriers at 300 K", "program": "The DFT code and BoltzTraP2 26.3.1"}, "notes": ["A carrier's mass is the harmonic mean over directions.", "The distance to the next band is the least at one k-point, among the states within 0.1 eV of the edge.", "The masses are averaged over magnetic domains.", "A density-of-states mass is that of one band with both spins which would hold as many carriers.", "The moments are held in their order, which a real crystal may have lost at 300 K. Another order, even of nearly the same energy, can halve or double a heavy mass.", "Values are capped at 50 mₑ. A heavier mass is only rough, and the interpolation's noise can make it far too light.", "These masses can depend strongly on the U, and with the same U two codes differed by a quarter in one of our tests. Real carriers in such a crystal may hop as small polarons, which are left out.", "The remaining notes are on the crystal's structure and ground state.", "In our tests on oxides, the gap in r²SCAN with a U missed measured ones by 0.5 eV on average, and was about as often too wide as too narrow.", "r²SCAN+U can choose the wrong magnetic order, or give one to a crystal that really has none."], "caution": "Some of these results are doubtful; see the notes after them.", "values": {"electron_mass_mₑ": 1.7, "electron_masses_by_direction_mₑ": {"in the ab plane": 1.2, "along c": "over 50"}, "electron_density_of_states_mass_mₑ": 1.1, "effective_density_of_conduction_states_at_300_K_per_cm3": 2.8e+19, "conduction_bottom_at": "A", "distance_to_the_next_conduction_band_of_its_spin_eV": 0.27, "distance_to_the_conduction_bottom_of_the_other_spin_eV": 0.24, "hole_mass_mₑ": 6.8, "hole_masses_by_direction_mₑ": {"in the ab plane": 4.6, "along c": "over 50"}, "hole_density_of_states_mass_mₑ": 4.3, "effective_density_of_valence_states_at_300_K_per_cm3": 2.2e+20, "valence_top_at": "L", "distance_to_the_next_valence_band_of_its_spin_eV": 0.01, "distance_to_the_valence_top_of_the_other_spin_eV": 0.4}, "structure": {"cell": {"a": 5.801, "c": 18.928}, "sites": [["Ba", "2c", 0, 0, 0.1857], ["Ba", "2d", "1/3", "2/3", 0.0616], ["Ba", "2d", "1/3", "2/3", 0.4559], ["Ba", "2d", "1/3", "2/3", 0.6824], ["Co", "1a", 0, 0, 0], ["Nb", "2c", 0, 0, 0.3853], ["Nb", "2d", "1/3", "2/3", 0.2535], ["Nb", "2d", "1/3", "2/3", 0.8786], ["O", "6i", 0.1637, 0.8363, 0.5707], ["O", "6i", 0.1692, 0.8308, 0.3072], ["O", "6i", 0.1726, 0.8274, 0.9342], ["O", "6i", 0.4988, 0.5012, 0.1871]], "relaxed_in": "r²SCAN+U (U = 2.3 eV on Co)", "starting_structure": "a calculated one from the Materials Project"}, "ground_state": {"method": "r²SCAN+U", "program": "dft", "energy_above_hull_meV_per_atom": 0, "magnetic_order": "ferromagnetic", "kind_of_order_is_decided_in_this_method": false}, "notes_on_the_results": {"notes": ["Electrons, whose edge lies at A: 1.17 mₑ in the ab plane and 85 along c, with a harmonic mean of 1.75. Their density-of-states mass, that of one band with both spins which would hold as many carriers as all their valleys do, is 1.09 mₑ. At the edge's own wavevector, the next band of its spin lies 0.30 eV higher. Among the states within 0.1 eV of the edge, that vertical distance falls to about 0.27 eV. The other spin's edge lies about 0.24 eV higher.", "Holes, whose edge lies at L: 4.56 mₑ in the ab plane and 26000 along c, with a harmonic mean of 6.84. Their density-of-states mass, that of one band with both spins which would hold as many carriers as all their valleys do, is 4.26 mₑ. At the edge's own wavevector, the next band of its spin lies 0.28 eV lower. Among the states within 0.1 eV of the edge, that vertical distance falls to about 0.01 eV. The other spin's edge lies about 0.40 eV lower.", "The remaining notes are on the crystal's structure and ground state.", "The magnetic order is undecided, since the lowest states are too close to rank with confidence.", "The gap depends on the order: in r²SCAN+U and on the same k-points, another state, with opposed spins and no net moment, has a gap that is 0.20 eV wider."], "on_the_method": {"known_error": "We have no test on magnets or on bands as narrow as its holes', whose masses depend strongly on the functional and the U, and whose real carriers often hop as small polarons."}}, "run_times": {"this_property": ["r²SCAN+U single point with band energies, 7 runs (39 atoms, 80 k-points, spin-polarised): from 97 s (bands at 32 k-points) to 5.5 min (bands at 227 k-points) on 16 vCPUs, summing to 26 min.", "BoltzTraP2, band interpolation and Boltzmann transport (39 atoms, 16 bands, 324 irreducible k-points): 6 s on 4 vCPUs (AMD EPYC).", "Together these used 7.0 vCPU-hours."]}}